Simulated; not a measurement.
{"formula": "GaC4N2H4Cl3", "space_group": "C2/c", "property": "large polarons", "method": {"name": "r²SCAN+rVV10, by Fröhlich's model and Feynman's solution of it, from the band masses, the Born charges and the vibrations at Γ, with the response to a field in r²SCAN", "program": "dft", "known_error": "In our tests on six simple semiconductors and halides, the electrons' coupling lay within 20% of the value that follows from measurements in five (listed by Devreese, arXiv:cond-mat/0004497) and was half of it in CuCl (whose measured phonon we took from memory), and holes, edges of d or f bands and compounds of Pb, Bi or Po weren't tested."}, "notes": ["Masses are in electron masses, at the polar phonons' energy from each band edge, and α is the Fröhlich coupling. The model leaves out short-range forces, which can trap a carrier whatever its α.", "Here k is in the reciprocal vectors of the cell that is given.", "The remaining notes are on the crystal's structure and ground state.", "The gap in r²SCAN+rVV10 is typically 20 to 30% too narrow, by our tests."], "structure": {"cell": {"a": 10.996, "b": 6.298, "c": 11.473, "beta": 101.4}, "sites": [["Ga", "4e", 0, 0.2205, 0.25], ["C", "8f", 0.1699, 0.0883, 0.4858], ["C", "8f", 0.2367, 0.3966, 0.4139], ["N", "8f", 0.1572, 0.2345, 0.4002], ["H", "8f", 0.1062, 0.0445, 0.9737], ["H", "8f", 0.2259, 0.4844, 0.8446], ["Cl", "4e", 0, 0.8728, 0.25], ["Cl", "8f", 0.1098, 0.3799, 0.135]], "relaxed_in": "r²SCAN+rVV10", "starting_structure": "a measured one from the Crystallography Open Database"}, "values": {"electron_frohlich_coupling": 5.75, "electron_polaron_binding_meV": null, "electron_polaron_mass_m_e": null, "hole_frohlich_coupling": null, "hole_polaron_binding_meV": null, "hole_polaron_mass_m_e": null, "mean_longitudinal_polar_phonon_meV": 27}, "ground_state": {"method": "r²SCAN+rVV10", "program": "dft", "energy_above_hull_meV_per_atom": 205, "magnetic_order": "none"}, "notes_on_the_results": {"notes": ["ε∞ is 2.91 and ε₀ is 4.60, and 1/ε∞ − 1/ε₀, as a mean over directions, is 0.121. The longitudinal polar modes that screen most lie between 15 and 49 meV. One mean stands for them only roughly.", "Electrons, at the zone-boundary point k = (0.5, 0.5, −0.5): the conductivity mass is 3.6, and α uses ⟨√m⟩² = 3.9. Summed over the polar modes, α is 5.75, and with a mean phonon of 27 meV the length √(ħ/2mω) is 6.0 Å. The polaron is bound by 172 meV, and its mass is 33. With the band's anisotropy, the coupling adds to the polaron's mass, to first order, as α = 7.06 would in a round band. By direction and band, the masses run from about 2.1 to 21 or more, so one mass stands for them only roughly. The polaron's binding and mass count as no value, since so strongly coupled a carrier may well trap itself and hop, which a large polaron's model doesn't describe.", "Holes, at a point near k = (1, 0.2, 0): the conductivity mass is 2.4, and α uses ⟨√m⟩² = 2.8. Summed over the polar modes, α is 4.53, and with a mean phonon of 27 meV the length √(ħ/2mω) is 7.1 Å. The polaron is bound by 130 meV, and its mass is 11. With the band's anisotropy, the coupling adds to the polaron's mass, to first order, as α = 6.38 would in a round band. By direction and band, the masses run from about 1.0 to 6.8 or more, so one mass stands for them only roughly. The polaron's mass is unsure, since at so strong a coupling it rises steeply with any error in α, and the carrier may trap itself. None of these numbers for the holes counts as a value, since in r²SCAN+rVV10 another valley at the zone-boundary point k = (0.5, 0.5, −0.5), or a flat stretch of the band, lies within 0.05 eV of their edge, and the model leaves that out.", "Each band within 0.12 eV of an edge is calculated out to 0.4 Å⁻¹ from it, and interpolated smoothly between the calculated directions. The conductivity mass is from the carriers' mean squared speed in those bands, by Boltzmann's weights. Their kT is set to two fifths of the phonons' energy, so that a parabolic band's current would be carried at that energy.", "For the coupling and the range of masses, a band is taken as a parabola in each direction, which understates α and the polaron's mass where it flattens further out. Where it doesn't reach the phonons' energy, the parabola is fitted where it comes nearest to that, and is rough. In the coupling, a split-off band counts by its Boltzmann factor at 300 K, or is left out if it's over 0.04 eV away and flat in some direction. A polaron's mass is the conductivity mass times the factor that Feynman's whole solution gives for the ellipsoid that best fits its band."]}, "run_times": {"this_property": ["r²SCAN+rVV10 finite-difference Γ-point phonons with their ground state (28 atoms, 24 k-points): 2.5 min on 16 vCPUs (AMD EPYC).", "r²SCAN DFPT permittivity and Born charges with their ground state (28 atoms, 24 k-points, further k-points of its own for the field's response): 15 s on 16 vCPUs (AMD EPYC).", "r²SCAN+rVV10 single point with band energies, 8 runs (28 atoms, 24 k-points): from 6 s (bands at 6 k-points) to 17 s (bands at 189 k-points) on 16 vCPUs, summing to 72 s.", "r²SCAN+rVV10 single point with band energies (28 atoms, 24 k-points, bands at 1 k-point): 11 s on 4 vCPUs (AMD EPYC).", "Together these used 65 vCPU-minutes."]}}